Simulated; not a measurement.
{"formula": "Pa3Pu2O9", "space_group": "I-4m2", "property": "magnetic ordering temperature, exchange couplings and magnons", "method": {"name": "r²SCAN linear response, with a classical Monte Carlo", "program": "The DFT code and UppASD 6.0.2", "known_error": "Our tests had too few crystals with such spins to give its error, but a weak ferromagnet's temperature can be over ten times too high."}, "notes": ["These values belong to the calculated collinear order, which may well not be the real one, and another order would have others.", "Because of the f moments of Pa and Pu, none of the figures below is given as a value.", "The spins are turned slightly, with all the electrons free to relax, and the energy is mapped on E = −Σ J e·e over pairs of unit vectors, so a positive J favours parallel spins.", "The response is on a k-mesh of 450 points, with 152 empty bands and a smearing of 0.1 eV.", "The response leaves out the U with which the crystal was relaxed.", "The Curie–Weiss temperature is much rougher than an ordering temperature, and can have the wrong sign where couplings compete.", "An element's sites are numbered as they come in the structure.", "The remaining notes are on the crystal's structure and ground state.", "Few compounds of Pa have been made, so a missing competing phase is likelier than usual.", "A partly filled 5f shell has several states in r²SCAN, and a calculation can end in one that is up to 0.1 eV per atom above the lowest, with another gap and another ranking of the magnetic orders.", "The ground state's moments on protactinium and plutonium are the spins alone, without the orbital moments that spin–orbit coupling brings. The real moments on protactinium and plutonium, and their order, may be quite different, or they may vanish.", "r²SCAN+U can choose the wrong magnetic order, or give one to a crystal that really has none."], "caution": "Some of these results are doubtful; see the notes after them.", "structure": {"cell": {"a": 3.851, "c": 27.541}, "sites": [["Pa", "2a", 0, 0, 0], ["Pa", "4e", 0, 0, 0.399], ["Pu", "4e", 0, 0, 0.199], ["O", "2c", 0, 0.5, 0.25], ["O", "4f", 0, 0.5, 0.0481], ["O", "4f", 0, 0.5, 0.1441], ["O", "4f", 0, 0.5, 0.5501], ["O", "4f", 0, 0.5, 0.6481]], "relaxed_in": "r²SCAN+U (U = 1 eV on Pu)", "starting_structure": "a calculated one from the Alexandria database"}, "values": {"curie_temperature_K": null}, "ground_state": {"method": "r²SCAN+U", "program": "dft", "energy_above_hull_meV_per_atom": 28, "magnetic_order": "ferromagnetic"}, "notes_on_the_results": {"notes": ["An oxide or a halide without a gap is often a false metal, whose couplings can be far from the real crystal's.", "In this calculation it is a metal. Its spins are Pa1 0.83, Pa2 0.63 and Pu 5.45 μB, with what they induce around them. Spin–orbit coupling is left out, and the functional describes the f moments of Pa and Pu badly, so what follows may be far from the truth.", "The chief couplings in meV, each with the first atom's number of such neighbours: Pa2–Pu +10.4 (4 at 3.83 Å); Pa1–Pa1 +12.7 (4 at 3.85 Å); Pa2–Pa2 +10.6 to +14.9 (4 at 3.85 Å); Pu–Pu −0.8 to +17.9 (4 at 3.85 Å), +16.4 (4 at 3.91 Å); Pa1–Pa2 +13.0 (8 at 3.89 Å).", "All of one atom's couplings add up to: Pa1 +122, Pa2 +142, Pu +129 meV. The model fades them out between 7 and 14 Å, and each sum is of the faded ones, though the chief couplings are given whole. Pairs that the crystal's symmetry relates have different couplings in this order, which no Heisenberg model on a rigid lattice would give. The couplings are therefore averaged for all but the magnons, and then add up to: Pa1 +122, Pa2 +142, Pu +129 meV.", "In the model this order is stable against every small turn, so no spiral, canting or other order lies lower.", "In a classical Monte Carlo (UppASD) it orders at 380 K, against 516 K in mean field. Pairs with the small moments of Pa1 and Pa2 carry 75% of the couplings. Such moments change their size as they turn, which the model leaves out, so the temperatures are rough. The Curie–Weiss temperature is +405 K.", "Magnons, by UppASD's linear spin-wave theory without anisotropy: their band is 603 meV wide, and the stiffness D of ħω = Dq² is 160 meV Å², the geometric mean of three principal values that run from 120 to 200. That is an exchange stiffness A of 4.1 pJ/m. The higher magnons would be broadened by the electrons' spin flips.", "The remaining notes are on the crystal's structure and ground state.", "The lowest calculated mixture of competing phases rests on the fitted energy of Pu, with which that metal's compounds can be off by 1 eV for each of its atoms. Alloys and other metal-rich compounds of Pu are left out in r²SCAN+U, and one of them might lower the mixture.", "An order of the f orbitals shifts atoms by up to 0.01 Å, which is averaged out in the structure that is given.", "r²SCAN puts the filled 5f levels of protactinium too high and the empty ones too low, which can close a gap, and then makes its magnetic order unreliable. Such salts are usually insulators, so the real crystal may well have a gap.", "Spin–orbit coupling takes the ground state's density of states at the Fermi level from 0.28 to 0.60 per eV per atom. So large a change may come from a sharp peak, and is then unreliable."]}, "run_times": {"this_property": ["r²SCAN single point (14 atoms, 81 k-points, spin-polarised, light settings): 1.9 min on 4 vCPUs (Intel Xeon).", "r²SCAN single point with exchange couplings (14 atoms, 450 k-points, spin-polarised): 2.6 h on 32 vCPUs (Intel Xeon).", "UppASD, classical Heisenberg Monte Carlo temperature scan with the model's ground state and spin waves (5 spins and 764 couplings per cell, supercells of some thousands of spins): 46 s on 16 vCPUs (AMD EPYC).", "Together these used 85 vCPU-hours."]}}